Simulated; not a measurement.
{"series": "Ions by the loss of NHMe from Si(NHMe)X2, in the gas", "what_changes": "the ligand X", "about": "These values are gathered from the members' own records, and the series may have further members that aren't given here. A pair of members is compared in the methods that have both. The methods disagree on it if two put it in opposite orders, each by more than any stated margin, and it's otherwise too close to tell if one is within that margin. Signs are counted likewise. A percentage is null where the mean size is within the margin. Agreement between methods doesn't show that they're right.", "quantities": [{"quantity": "the threshold at 0 K of dissociative attachment, with the electron on what is lost, in eV", "methods_and_checks": ["A threshold is the least energy that an electron has to bring for the parts at rest, with no barrier or resonance calculated, and a negative one means that the step gives out energy. Single points in PySCF, in a triple-zeta basis with diffuse functions (quadruple zeta for CCSD(T)), on ωB97X-D3(BJ) structures, with a shared spin–orbit shift and, unless the value is vertical, zero-point energy. A member may never have been made. Each ion has the lowest form that any start reached. Other isomers weren't searched for, and may lie lower. Thresholds of attachment aren't checked against measurements."], "members": [{"member": "e⁻ + SiMe2(NHMe) → SiMe2 + NHMe⁻ (X = Me)", "ωB97M-V": 2.64, "PBE0-D3(BJ)": 2.96, "r²SCAN-D4": 3.01, "B2GP-PLYP-D3(BJ)": 2.85, "CCSD(T)": 2.71}, {"member": "e⁻ + SiF2(NHMe) → SiF2 + NHMe⁻ (X = F)", "ωB97M-V": 1.71, "PBE0-D3(BJ)": 2.09, "r²SCAN-D4": 2.17, "B2GP-PLYP-D3(BJ)": 1.97, "CCSD(T)": 1.84}], "agreement": {"margin": 0.05, "all methods": {"on_each_member's_sign": {"agree": 2, "disagree": 0}, "on_each_pair's_order": {"agree": 1, "disagree": 0}}, "PBE0-D3(BJ) against ωB97M-V": {"on_each_member's_sign": {"agree": 2, "disagree": 0}, "on_each_pair's_order": {"agree": 1, "disagree": 0}, "mean_difference": 0.35, "mean_absolute_difference_as_percent_of_the_mean_size": 16.1, "mean_absolute_difference_in_changes_between_members_as_percent_of_their_mean_size": 6.5}, "r²SCAN-D4 against ωB97M-V": {"on_each_member's_sign": {"agree": 2, "disagree": 0}, "on_each_pair's_order": {"agree": 1, "disagree": 0}, "mean_difference": 0.415, "mean_absolute_difference_as_percent_of_the_mean_size": 19.1, "mean_absolute_difference_in_changes_between_members_as_percent_of_their_mean_size": 9.7}, "B2GP-PLYP-D3(BJ) against ωB97M-V": {"on_each_member's_sign": {"agree": 2, "disagree": 0}, "on_each_pair's_order": {"agree": 1, "disagree": 0}, "mean_difference": 0.235, "mean_absolute_difference_as_percent_of_the_mean_size": 10.8, "mean_absolute_difference_in_changes_between_members_as_percent_of_their_mean_size": 5.4}, "CCSD(T) against ωB97M-V": {"on_each_member's_sign": {"agree": 2, "disagree": 0}, "on_each_pair's_order": {"agree": 1, "disagree": 0}, "mean_difference": 0.1, "mean_absolute_difference_as_percent_of_the_mean_size": 4.6, "mean_absolute_difference_in_changes_between_members_as_percent_of_their_mean_size": 6.5}}}, {"quantity": "the threshold at 0 K of dissociative ionisation, in eV", "methods_and_checks": ["A threshold is the least energy that an electron has to bring for the parts at rest, with no barrier or resonance calculated, and a negative one means that the step gives out energy. Single points in PySCF, in a triple-zeta basis with diffuse functions (quadruple zeta for CCSD(T)), on ωB97X-D3(BJ) structures, with a shared spin–orbit shift and, unless the value is vertical, zero-point energy. A member may never have been made. Each ion has the lowest form that any start reached. Other isomers weren't searched for, and may lie lower. The check that follows covers only the members that are marked as within it. On 16 measured thresholds of dissociative ionisation (of halomethanes, three hydrides and three carbonyls), ωB97M-V is off by a mean of 0.25 eV (2.1%), which passes the limit of 3% that was set beforehand, as do its trends."], "members": [{"member": "e⁻ + SiMe2(NHMe) → SiMe2⁺ + NHMe + 2 e⁻ (X = Me)", "ωB97M-V": 10.77, "PBE0-D3(BJ)": 10.8, "r²SCAN-D4": 10.74, "B2GP-PLYP-D3(BJ)": 10.84, "CCSD(T)": 10.99}, {"member": "e⁻ + SiF2(NHMe) → SiF2⁺ + NHMe + 2 e⁻ (X = F)", "ωB97M-V": 12.88, "PBE0-D3(BJ)": 12.97, "r²SCAN-D4": 12.87, "B2GP-PLYP-D3(BJ)": 12.96, "CCSD(T)": 13.04}], "agreement": {"margin": 0.05, "all methods": {"on_each_member's_sign": {"agree": 2, "disagree": 0}, "on_each_pair's_order": {"agree": 1, "disagree": 0}}, "PBE0-D3(BJ) against ωB97M-V": {"on_each_member's_sign": {"agree": 2, "disagree": 0}, "on_each_pair's_order": {"agree": 1, "disagree": 0}, "mean_difference": 0.06, "mean_absolute_difference_as_percent_of_the_mean_size": 0.5, "mean_absolute_difference_in_changes_between_members_as_percent_of_their_mean_size": 2.8}, "r²SCAN-D4 against ωB97M-V": {"on_each_member's_sign": {"agree": 2, "disagree": 0}, "on_each_pair's_order": {"agree": 1, "disagree": 0}, "mean_difference": -0.02, "mean_absolute_difference_as_percent_of_the_mean_size": 0.2, "mean_absolute_difference_in_changes_between_members_as_percent_of_their_mean_size": 0.9}, "B2GP-PLYP-D3(BJ) against ωB97M-V": {"on_each_member's_sign": {"agree": 2, "disagree": 0}, "on_each_pair's_order": {"agree": 1, "disagree": 0}, "mean_difference": 0.075, "mean_absolute_difference_as_percent_of_the_mean_size": 0.6, "mean_absolute_difference_in_changes_between_members_as_percent_of_their_mean_size": 0.5}, "CCSD(T) against ωB97M-V": {"on_each_member's_sign": {"agree": 2, "disagree": 0}, "on_each_pair's_order": {"agree": 1, "disagree": 0}, "mean_difference": 0.19, "mean_absolute_difference_as_percent_of_the_mean_size": 1.6, "mean_absolute_difference_in_changes_between_members_as_percent_of_their_mean_size": 2.8}}}, {"quantity": "the threshold at 0 K of dissociative attachment, with the electron on what remains, in eV", "methods_and_checks": ["A threshold is the least energy that an electron has to bring for the parts at rest, with no barrier or resonance calculated, and a negative one means that the step gives out energy. Single points in PySCF, in a triple-zeta basis with diffuse functions (quadruple zeta for CCSD(T)), on ωB97X-D3(BJ) structures, with a shared spin–orbit shift and, unless the value is vertical, zero-point energy. A member may never have been made. Each ion has the lowest form that any start reached. Other isomers weren't searched for, and may lie lower. Thresholds of attachment aren't checked against measurements."], "members": [{"member": "e⁻ + SiMe2(NHMe) → SiMe2⁻ + NHMe (X = Me)", "ωB97M-V": 2.71, "PBE0-D3(BJ)": 2.68, "r²SCAN-D4": 2.6, "B2GP-PLYP-D3(BJ)": 2.79, "CCSD(T)": 2.7}, {"member": "e⁻ + SiF2(NHMe) → SiF2⁻ + NHMe (X = F)", "ωB97M-V": 1.89, "PBE0-D3(BJ)": 1.91, "r²SCAN-D4": 1.92, "B2GP-PLYP-D3(BJ)": 2.06, "CCSD(T)": 2.02}], "agreement": {"margin": 0.05, "all methods": {"on_each_member's_sign": {"agree": 2, "disagree": 0}, "on_each_pair's_order": {"agree": 1, "disagree": 0}}, "PBE0-D3(BJ) against ωB97M-V": {"on_each_member's_sign": {"agree": 2, "disagree": 0}, "on_each_pair's_order": {"agree": 1, "disagree": 0}, "mean_difference": -0.005, "mean_absolute_difference_as_percent_of_the_mean_size": 1.1, "mean_absolute_difference_in_changes_between_members_as_percent_of_their_mean_size": 6.1}, "r²SCAN-D4 against ωB97M-V": {"on_each_member's_sign": {"agree": 2, "disagree": 0}, "on_each_pair's_order": {"agree": 1, "disagree": 0}, "mean_difference": -0.04, "mean_absolute_difference_as_percent_of_the_mean_size": 3.0, "mean_absolute_difference_in_changes_between_members_as_percent_of_their_mean_size": 17.1}, "B2GP-PLYP-D3(BJ) against ωB97M-V": {"on_each_member's_sign": {"agree": 2, "disagree": 0}, "on_each_pair's_order": {"agree": 1, "disagree": 0}, "mean_difference": 0.125, "mean_absolute_difference_as_percent_of_the_mean_size": 5.4, "mean_absolute_difference_in_changes_between_members_as_percent_of_their_mean_size": 11.0}, "CCSD(T) against ωB97M-V": {"on_each_member's_sign": {"agree": 2, "disagree": 0}, "on_each_pair's_order": {"agree": 1, "disagree": 0}, "mean_difference": 0.06, "mean_absolute_difference_as_percent_of_the_mean_size": 3.0, "mean_absolute_difference_in_changes_between_members_as_percent_of_their_mean_size": 17.1}}}]}